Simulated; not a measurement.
{"formula": "Li3NpN3", "space_group": "Pm-3m", "property": "magnetic ground state among collinear orders", "method": {"name": "r²SCAN", "program": "dft", "known_error": "On compounds of Ce, Yb and the actinides in our tests, it told rightly whether a magnet has a net moment or is an antiferromagnet in 29 of 41, and gave moments to 30 of 43 that have no magnetic order."}, "notes": ["The moments are spins alone, and a site's is that within a sphere whose radius is about 0.4 of its atom's shortest bond.", "The values with spin–orbit coupling rest on a further run, with no atom moved and the spins started along c. All the others leave it out. A small change in an actinide's spin doesn't show that the coupling matters little.", "A partly filled 5f shell has several states in r²SCAN, and a calculation can end in one that is up to 0.1 eV per atom above the lowest, with another gap and another ranking of the magnetic orders.", "The moments on neptunium are the spins alone, without the orbital moment, which opposes the spin and is usually as large or larger. The real moments on neptunium, and their order, may be quite different, or they may vanish.", "The fillings of the 5f orbitals in these states weren't compared, so some of the difference between them may not be a coupling of the spins.", "r²SCAN puts the filled 5f levels of neptunium too high and the empty ones too low, so the real gap may be much wider than r²SCAN's.", "With spin–orbit coupling a gap in r²SCAN is usually too narrow, so it needn't be nearer the real one than the gap without."], "caution": "Some of these results are doubtful; see the notes after them.", "structure": {"cell": {"a": 4.314}, "sites": [["Li", "3c", 0, 0.5, 0.5], ["Np", "1a", 0, 0, 0], ["N", "3d", 0.5, 0, 0]], "relaxed_in": "r²SCAN", "starting_structure": "a guess, made by putting other elements into another crystal's structure, and relaxing or resizing it with learned potentials"}, "values": {"magnetic_order": "antiferromagnetic", "kind_of_order_is_decided_in_this_method": true, "net_moment_μB_per_formula_unit": 0.0, "site_moments_μB": {"Np": [1.21, -1.21]}, "with_spin_orbit": {"sizes_of_spin_moments_μB": {"Np": 1.13}}, "without_it_on_the_same_k_points": {"sizes_of_spin_moments_μB": {"Np": 1.21}}, "list_of_orders": [{"order": "the ground state's order (spins opposed in all of the Np–Np pairs at 4.31 Å)", "energy_meV_per_magnetic_atom": -65}, {"order": "spins opposed in 2/3 of the Np–Np pairs at 4.31 Å", "energy_meV_per_magnetic_atom": -44}, {"order": "spins opposed in 1/3 of the Np–Np pairs at 4.31 Å", "energy_meV_per_magnetic_atom": -22}, {"order": "parallel spins", "energy_meV_per_magnetic_atom": 0}]}, "ground_state": {"method": "r²SCAN", "program": "dft", "energy_above_hull_meV_per_atom": 0}, "notes_on_the_results": {"notes": ["By their coarse meshes of k-points, the list's energies can be several meV off.", "Spins are opposed in all of the Np–Np pairs at 4.31 Å and in none at 6.10 Å. The spins form alternating (111) layers, 2.5 Å apart. The pairs that N bridges at over 140° are Np–N–Np at 4.31 Å (180°), all opposed.", "This is the lowest state found from six collinear starts. The list's distances and energies, per Np, are from rougher runs with fewer k-points, on the structure relaxed from parallel spins. With the full k-points, and relaxed only where that promised a gain, this state lies 64 meV per Np below parallel spins. Relaxing this order promised next to no gain, so its structure is the one to which the parallel start relaxed. The list leaves out the state without moments, which lies at +505."]}}